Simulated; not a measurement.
{"formula": "SrIn4Se7", "space_group": "Pmn2_1", "property": "orbital make-up of the electronic states", "method": {"name": "r²SCAN+rVV10, with Löwdin's projections of the states", "program": "our DFT code", "known_error": "In our tests on 61 crystals, our DFT code and VASP agreed within 0.05 eV on a centre and 1 point on a share nine times in ten, but another choice of orbitals often changes a share by 10 to 60% of itself, and typically moves a centre by 0.1 eV, or by 0.3 for an early metal's d and 0.7 for a metal's p."}, "notes": ["Our DFT code projects the states on free atoms' orbitals, made orthogonal by Löwdin's method, and our own script averages over energy, so counts and shares are approximate.", "A shell's centre is the mean energy of the middle 80% of its filled states, over all its element's atoms, and its marks are the means around their 10% and 90% points. Its count includes its share of the bonds, so a formally empty shell has one too.", "Energies are from the valence-band top, and states are counted down to −17 eV. A shell may have gaps between its marks, so its centre is a mean and needn't be a level. Weight in a distant band can pull a mark far out, and the centre too.", "The shares of the highest filled and the lowest empty state are means over any states that are degenerate with them. Those within 0.3 eV can differ, since a flatter band nearby can outweigh that state.", "The rest of the states lies in shells that aren't named, such as most elements' outer s, or in no orbital, as between the atoms. Most metals' empty p shells aren't projected on, so their neighbours' counts and shares take in part of that weight.", "The empty d shell of Sr is projected on for the shares, and not for the counts.", "The d shell of Sr is wide enough to take in part of the neighbours' states, so its weight in the filled states can be too high.", "These states are calculated without spin–orbit coupling, which would split In 5p and Se 4p.", "The remaining notes are on the crystal's structure and ground state.", "The gap in r²SCAN+rVV10 is typically 20 to 30% too narrow, by our tests."], "values": {"filled_shells": {"In 5s": {"electrons_per_atom": 1.0, "centre_eV": -5.74, "lower_mark_eV": -12.4, "upper_mark_eV": -3.5}, "In 5p": {"electrons_per_atom": 1.6, "centre_eV": null, "lower_mark_eV": null, "upper_mark_eV": -1.2}, "Se 4p": {"electrons_per_atom": 4.6, "centre_eV": -1.89, "lower_mark_eV": -4.6, "upper_mark_eV": -0.5}}, "shares_within_0.3_eV_of_the_valence_band_top_percent": {"Se 4p": 90, "Sr 4d": 3, "In 5p": 3, "In 5s": 1, "the rest": 3}, "shares_within_0.3_eV_of_the_conduction_band_bottom_percent": {"In 5s": 33, "Se 4p": 32, "In 5p": 2, "Sr 4d": 1, "the rest": 32}, "shares_of_the_highest_filled_state_percent": {"Se 4p": 92, "Sr 4d": 2, "In 5p": 2, "the rest": 4}, "shares_of_the_lowest_empty_state_percent": {"In 5s": 33, "Se 4p": 27, "In 5p": 1, "Sr 4d": 1, "the rest": 38}}, "structure": {"cell": {"a": 16.383, "b": 6.83, "c": 6.511}, "sites": [["Sr", "2a", 0, 0.0891, 0], ["In", "4b", 0.1203, 0.65, 0.2748], ["In", "4b", 0.2499, 0.8291, 0.7811], ["Se", "2a", 0, 0.8542, 0.4142], ["Se", "4b", 0.1081, 0.708, 0.8819], ["Se", "4b", 0.1071, 0.2888, 0.3781], ["Se", "4b", 0.2368, 0.204, 0.8766]], "relaxed_in": "r²SCAN+rVV10", "starting_structure": "a calculated one from the Alexandria database"}, "ground_state": {"method": "r²SCAN+rVV10", "program": "our DFT code", "energy_above_hull_meV_per_atom": 67, "magnetic_order": "none"}, "notes_on_the_results": {"notes": ["Part of In 5p lies far down, among the s bands, which pull its lower mark down to −12.3 eV, and can pull its centre too, which comes out at −4.93 eV, so neither is given as a value."]}, "run_times": {"this_property": ["Our DFT code, r²SCAN+rVV10 single point with density of states, 2 runs (24 atoms, 48 k-points, 288-point k-mesh for the density of states): 3.2 to 5.9 min each on 16 vCPUs.", "Of these, the runs added for the analysis of the shells (methods run: r²SCAN+rVV10) used 95 vCPU-minutes.", "Of these, the runs added for the analysis of the band edges (methods run: r²SCAN+rVV10) used 51 vCPU-minutes.", "A calculation may also rest on runs that weren't added for it."]}}